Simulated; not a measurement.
{"material": "amorphous Hf₀.₉Mg₀.₁O₁.₉ on SiGe₃", "family": "amorphous insulators on silicon, germanium and other cubic channels", "design": {"channel": "SiGe3", "host": "Hf", "guest": "Mg", "share": 0.1, "nitrogen": 0}, "what": "one periodic stack of amorphous Hf₀.₉Mg₀.₁O₁.₉ and SiGe₃(001), with two interfaces", "formula": "Hf37Mg4Ge64O94Si24", "method": "A stack is periodic, with two abrupt interfaces on SiGe₃(001), and has no native oxide, interlayer, hydrogen or fixed charge. The insulator has just enough extra anions to take the electrons of the faces' cut bonds. The channel is an unstrained, ordered cell of eight atoms, and not a random alloy. The insulator was melted and quenched between the faces by the learned potential PET-MAD, with every mass set to 25 u, under restraints that keep the channel whole, its back bonds free of anions, the anions apart and the film unpolarised. Then r²SCAN relaxed it for up to about eight steps at one k-point, with the channel's inner planes held, and lined up the two sides by the potentials at their atoms. The insulator's edges are medians over 6 cells of the glass alone, which PET-MAD quenched and r²SCAN relaxed. They are from PBE0 with 1/ε∞ of exact exchange, in one snapshot of PET-MAD's zero-point and 300 K vibrations. The channel's edges are HSE06's at r²SCAN's lattice, with the valence edge raised as spin–orbit coupling raises r²SCAN's. The code is our DFT code, but for the channel's lattice and spin–orbit shift and the glass's ε∞, which are VASP's.", "check_against_measurements": {"summary": "This method failed its check, against internal photoemission from one group on 12 channels and photoemission from seven groups on silicon. Between channels, a change in the insulator's conduction edge over the channel's valence edge was 0.68 eV off (root mean square), where 0.5 was allowed and predicting no change gives 0.70. A change of insulator was 0.69 eV off for electrons, against 0.64, and 0.87 for holes, against 0.92. Without silica, both were about twice as far off as predicting no change. Against internal photoemission, the conduction edges of insulators other than silica lay 0.5 eV too low on silicon, on average, and 0.5 eV too high on germanium. Barriers for holes were 0.7 eV too high on average, and Al₂O₃'s and HfO₂'s on silicon 0.9 to 2.3 eV too high. Nine of the alloy channels weren't compared, SiGe among them. The channel's gap, which the barrier for electrons subtracts, is unchecked, as are the density, the permittivity and the bonds.", "properties": {}}, "caveats": ["The potential feels no long-range field, and it sets where the ions near the interface end up, and so the interface's dipole. Melting eight pairs again in r²SCAN moved their mean barriers by up to 0.7 eV, and the standard errors leave that out.", "A stack has a gap if r²SCAN gives it over 0.3 eV at its one k-point. The others are averaged in, and the mean is unsound if they are the majority.", "By our own rule, a cell is partly crystallised if its cations' strongest Bragg peak is over half a perfect crystal's. Glassy ones have 0.15 to 0.4 of it, and some lie between.", "The hybrid's gaps of these glasses can miss those of real films by about 2 eV either way. Silica's is 9.9 eV against a measured 8.9 (Afanas'ev and Stesmans, 2000)."], "this_stack": {"electron_barrier_ev": 2.207, "hole_barrier_ev": 2.968, "r2scan_gap_at_one_k_point_ev": 1.222}, "mean_of_all_stacks": {"electron_barrier_ev": 2.287, "hole_barrier_ev": 2.888, "percent_with_a_gap": 90.0}, "partly_crystallised": false, "strongest_bragg_peak_of_the_cations": 0.224, "mean_atom_of_the_channel_faces": {"bonds_to_insulator_anions": 2.0, "bonds_to_insulator_cations": 0.0, "bonds_along_the_face": 0.0, "share_with_under_four_bonds": 0.0}, "largest_force_left_ev_angstrom": 0.116, "quench_ps": 13.8, "structure_from_learned_potential": {"lattice_angstrom": [[11.229, 0.0, 0.0], [0.0, 11.229, 0.0], [0.0, 0.0, 30.847]], "sites_fractional": [["Ge", 0.9836, 0.9882, 0.4584], ["Ge", 0.2731, 0.2701, 0.4422], ["Ge", 0.987, 0.4832, 0.4509], ["Ge", 0.283, 0.7745, 0.4629], ["Ge", 0.5073, 0.979, 0.4513], ["Ge", 0.7707, 0.2765, 0.4605], ["Ge", 0.4983, 0.4823, 0.4599], ["Ge", 0.7739, 0.7678, 0.4491], ["Ge", 0.3878, 0.1183, 0.4067], ["Ge", 0.3787, 0.6241, 0.4146], ["Ge", 0.8714, 0.128, 0.4128], ["Ge", 0.8759, 0.6202, 0.4062], ["Si", 0.1274, 0.3824, 0.4041], ["Si", 0.1367, 0.8833, 0.4154], ["Si", 0.6325, 0.3775, 0.411], ["Si", 0.6345, 0.8728, 0.4039], ["Si", 0.251, 0.9996, 0.3655], ["Si", 0.2537, 0.5071, 0.3647], ["Si", 0.7529, 0.0047, 0.3641], ["Si", 0.7476, 0.4991, 0.3639], ["Ge", 1.0, 0.2491, 0.3649], ["Ge", 0.0097, 0.7552, 0.367], ["Ge", 0.5093, 0.2536, 0.3645], ["Ge", 0.5006, 0.7473, 0.3649], ["Ge", 0.1264, 0.1236, 0.3185], ["Ge", 0.3736, 0.3764, 0.3185], ["Ge", 0.1264, 0.6236, 0.3185], ["Ge", 0.3736, 0.8764, 0.3185], ["Ge", 0.6264, 0.1236, 0.3185], ["Ge", 0.8736, 0.3764, 0.3185], ["Ge", 0.6264, 0.6236, 0.3185], ["Ge", 0.8736, 0.8764, 0.3185], ["Ge", 0.0014, 0.9986, 0.272], ["Ge", 0.2486, 0.2514, 0.272], ["Ge", 0.0014, 0.4986, 0.272], ["Ge", 0.2486, 0.7514, 0.272], ["Ge", 0.5014, 0.9986, 0.272], ["Ge", 0.7486, 0.2514, 0.272], ["Ge", 0.5014, 0.4986, 0.272], ["Ge", 0.7486, 0.7514, 0.272], ["Ge", 0.3736, 0.1236, 0.2265], ["Ge", 0.3736, 0.6236, 0.2265], ["Ge", 0.8736, 0.1236, 0.2265], ["Ge", 0.8736, 0.6236, 0.2265], ["Si", 0.1264, 0.3764, 0.2265], ["Si", 0.1264, 0.8764, 0.2265], ["Si", 0.6264, 0.3764, 0.2265], ["Si", 0.6264, 0.8764, 0.2265], ["Si", 0.2486, 0.9986, 0.182], ["Si", 0.2486, 0.4986, 0.182], ["Si", 0.7486, 0.9986, 0.182], ["Si", 0.7486, 0.4986, 0.182], ["Ge", 0.0014, 0.2514, 0.182], ["Ge", 0.0014, 0.7514, 0.182], ["Ge", 0.5014, 0.2514, 0.182], ["Ge", 0.5014, 0.7514, 0.182], ["Ge", 0.1264, 0.1236, 0.1365], ["Ge", 0.3736, 0.3764, 0.1365], ["Ge", 0.1264, 0.6236, 0.1365], ["Ge", 0.3736, 0.8764, 0.1365], ["Ge", 0.6264, 0.1236, 0.1365], ["Ge", 0.8736, 0.3764, 0.1365], ["Ge", 0.6264, 0.6236, 0.1365], ["Ge", 0.8736, 0.8764, 0.1365], ["Ge", 0.9992, 0.0032, 0.0866], ["Ge", 0.2512, 0.2499, 0.0871], ["Ge", 0.0033, 0.5009, 0.0896], ["Ge", 0.2427, 0.7539, 0.0915], ["Ge", 0.5013, 0.9993, 0.0926], ["Ge", 0.7488, 0.2497, 0.0847], ["Ge", 0.5032, 0.5005, 0.0879], ["Ge", 0.747, 0.7514, 0.0879], ["Ge", 0.3865, 0.118, 0.044], ["Ge", 0.3627, 0.6257, 0.0471], ["Ge", 0.8735, 0.1185, 0.0345], ["Ge", 0.8777, 0.6255, 0.0436], ["Si", 0.1327, 0.3874, 0.0426], ["Si", 0.1259, 0.8748, 0.0436], ["Si", 0.631, 0.3874, 0.0386], ["Si", 0.6178, 0.8824, 0.0457], ["Si", 0.2629, 0.9833, 0.0021], ["Si", 0.2364, 0.528, 0.9959], ["Si", 0.7378, 0.9789, 0.9936], ["Si", 0.7747, 0.4986, 0.9949], ["Ge", 0.9846, 0.2947, 0.9947], ["Ge", 0.0192, 0.7329, 0.9952], ["Ge", 0.4964, 0.2619, 0.9946], ["Ge", 0.4553, 0.7834, 0.0047], ["Hf", 0.0266, 0.527, 0.558], ["Hf", 0.0775, 0.5412, 0.6683], ["Hf", 0.3134, 0.1375, 0.8395], ["O", 0.6662, 0.8626, 0.6571], ["O", 0.6324, 0.3445, 0.7213], ["O", 0.1814, 0.6854, 0.6777], ["O", 0.9153, 0.6346, 0.6635], ["O", 0.8909, 0.6359, 0.8189], ["O", 0.8484, 0.5331, 0.563], ["O", 0.5571, 0.9051, 0.9143], ["O", 0.9648, 0.1977, 0.7241], ["O", 0.8077, 0.3373, 0.6604], ["O", 0.0269, 0.8566, 0.6739], ["Hf", 0.2483, 0.2124, 0.9415], ["Hf", 0.3418, 0.374, 0.7023], ["Hf", 0.6669, 0.7452, 0.9305], ["Hf", 0.0613, 0.3599, 0.8791], ["O", 0.6245, 0.2203, 0.61], ["O", 0.9527, 0.1982, 0.5956], ["O", 0.3093, 0.5108, 0.9503], ["Mg", 0.0796, 0.9652, 0.8182], ["O", 0.032, 0.382, 0.812], ["Hf", 0.0111, 0.5431, 0.7801], ["O", 0.4826, 0.9367, 0.7239], ["Hf", 0.8496, 0.7882, 0.776], ["O", 0.0376, 0.5338, 0.886], ["O", 0.309, 0.8381, 0.6063], ["O", 0.9457, 0.8434, 0.5958], ["Hf", 0.7937, 0.1707, 0.6308], ["O", 0.3556, 0.057, 0.7808], ["O", 0.7669, 0.8561, 0.9676], ["O", 0.0708, 0.951, 0.7521], ["O", 0.5377, 0.7237, 0.5736], ["O", 0.2872, 0.8141, 0.772], ["Hf", 0.253, 0.7215, 0.8282], ["Hf", 0.6118, 0.1268, 0.5467], ["Mg", 0.55, 0.2263, 0.6756], ["O", 0.1324, 0.9675, 0.5884], ["O", 0.7087, 0.2367, 0.5104], ["O", 0.373, 0.3793, 0.4724], ["O", 0.4399, 0.4934, 0.7359], ["Hf", 0.8009, 0.2947, 0.7293], ["O", 0.9883, 0.7604, 0.9402], ["O", 0.3444, 0.5552, 0.8476], ["O", 0.1971, 0.3965, 0.6599], ["O", 0.1372, 0.1319, 0.6459], ["Hf", 0.0497, 0.0456, 0.6941], ["O", 0.8109, 0.4578, 0.7543], ["O", 0.1307, 0.3796, 0.5568], ["O", 0.5722, 0.6294, 0.8844], ["O", 0.0877, 0.7828, 0.8443], ["Hf", 0.2975, 0.0407, 0.61], ["Hf", 0.783, 0.2805, 0.8475], ["O", 0.8141, 0.8651, 0.7185], ["O", 0.4315, 0.002, 0.5651], ["O", 0.9958, 0.7122, 0.7484], ["O", 0.6957, 0.1341, 0.8661], ["O", 0.8905, 0.9232, 0.8147], ["O", 0.1897, 0.156, 0.7232], ["O", 0.0797, 0.2951, 0.9456], ["O", 0.4964, 0.7031, 0.9566], ["O", 0.3537, 0.892, 0.9739], ["Hf", 0.1309, 0.8066, 0.6216], ["O", 0.7825, 0.725, 0.881], ["O", 0.5722, 0.4947, 0.8038], ["O", 0.1739, 0.6021, 0.7897], ["O", 0.8879, 0.3771, 0.475], ["O", 0.6989, 0.1266, 0.6913], ["O", 0.7235, 0.7223, 0.4998], ["Hf", 0.5713, 0.0939, 0.9097], ["Hf", 0.8502, 0.8111, 0.6506], ["O", 0.7226, 0.5918, 0.96], ["O", 0.4769, 0.0268, 0.8483], ["O", 0.2179, 0.2117, 0.4901], ["Hf", 0.5133, 0.3763, 0.5922], ["O", 0.6653, 0.5835, 0.6787], ["O", 0.4119, 0.8717, 0.4787], ["O", 0.2421, 0.9652, 0.8559], ["O", 0.6969, 0.6808, 0.7769], ["O", 0.4269, 0.801, 0.8384], ["O", 0.5919, 0.0241, 0.4952], ["Hf", 0.1499, 0.8035, 0.7285], ["O", 0.7892, 0.2066, 0.7887], ["O", 0.8958, 0.0278, 0.6511], ["O", 0.2215, 0.2736, 0.8799], ["O", 0.6763, 0.0735, 0.962], ["O", 0.2555, 0.3663, 0.7635], ["O", 0.2573, 0.2043, 0.5844], ["O", 0.7548, 0.6931, 0.6084], ["Hf", 0.1068, 0.2844, 0.6144], ["O", 0.1394, 0.1475, 0.8119], ["O", 0.2258, 0.9407, 0.6847], ["Hf", 0.958, 0.0161, 0.5747], ["O", 0.4741, 0.2488, 0.5452], ["O", 0.2933, 0.741, 0.8991], ["Hf", 0.698, 0.596, 0.8381], ["Hf", 0.4021, 0.6069, 0.9083], ["O", 0.5728, 0.5197, 0.5082], ["Hf", 0.2996, 0.3157, 0.5359], ["O", 0.2711, 0.7445, 0.5187], ["Hf", 0.3431, 0.0622, 0.7141], ["Hf", 0.8033, 0.5156, 0.6321], ["O", 0.5407, 0.25, 0.9394], ["Hf", 0.9695, 0.6953, 0.8814], ["O", 0.6488, 0.9459, 0.7799], ["Hf", 0.6342, 0.5169, 0.7381], ["O", 0.8911, 0.862, 0.4643], ["O", 0.9894, 0.441, 0.6217], ["O", 0.645, 0.4907, 0.5966], ["O", 0.4153, 0.0876, 0.654], ["O", 0.7678, 0.0596, 0.5764], ["Hf", 0.3987, 0.4369, 0.8015], ["O", 0.103, 0.6425, 0.5976], ["O", 0.4561, 0.365, 0.6518], ["O", 0.1851, 0.0658, 0.9693], ["O", 0.7604, 0.4466, 0.8604], ["O", 0.4197, 0.2263, 0.7194], ["O", 0.9288, 0.2481, 0.8767], ["Mg", 0.7597, 0.0378, 0.8149], ["Hf", 0.6588, 0.9593, 0.711], ["Hf", 0.6804, 0.6216, 0.5484], ["O", 0.3706, 0.0977, 0.9109], ["O", 0.0486, 0.5599, 0.4951], ["O", 0.0424, 0.4585, 0.724], ["Hf", 0.3774, 0.9054, 0.8936], ["O", 0.3725, 0.4512, 0.5677], ["O", 0.1317, 0.622, 0.9858], ["Hf", 0.1062, 0.2614, 0.765], ["O", 0.3419, 0.302, 0.9827], ["O", 0.9904, 0.0309, 0.5129], ["Mg", 0.6005, 0.7105, 0.6367], ["Hf", 0.4672, 0.9221, 0.7927], ["O", 0.4175, 0.282, 0.8274], ["O", 0.8707, 0.4002, 0.9762], ["Hf", 0.4054, 0.8271, 0.5526]]}, "structure_after_r2scan": {"lattice_angstrom": [[11.229, 0.0, 0.0], [0.0, 11.229, 0.0], [0.0, 0.0, 30.847]], "sites_fractional": [["Ge", 0.9784, 0.9817, 0.458], ["Ge", 0.2674, 0.2663, 0.4425], ["Ge", 0.9834, 0.4795, 0.4508], ["Ge", 0.2779, 0.7724, 0.4612], ["Ge", 0.5021, 0.9757, 0.4511], ["Ge", 0.7675, 0.275, 0.4598], ["Ge", 0.4922, 0.4773, 0.4599], ["Ge", 0.7696, 0.7655, 0.4497], ["Ge", 0.3847, 0.1175, 0.4073], ["Ge", 0.3766, 0.6219, 0.4148], ["Ge", 0.869, 0.1247, 0.4134], ["Ge", 0.8725, 0.6185, 0.4068], ["Si", 0.1256, 0.3807, 0.4044], ["Si", 0.1338, 0.8826, 0.4151], ["Si", 0.6293, 0.3766, 0.4114], ["Si", 0.6323, 0.8721, 0.4046], ["Si", 0.2495, 0.9985, 0.3649], ["Si", 0.2521, 0.5051, 0.3643], ["Si", 0.7512, 0.0031, 0.3638], ["Si", 0.7459, 0.4978, 0.3636], ["Ge", 0.998, 0.2473, 0.3647], ["Ge", 0.0073, 0.7536, 0.3668], ["Ge", 0.5078, 0.2522, 0.3644], ["Ge", 0.4995, 0.7462, 0.3647], ["Ge", 0.1264, 0.1236, 0.3185], ["Ge", 0.3736, 0.3764, 0.3185], ["Ge", 0.1264, 0.6236, 0.3185], ["Ge", 0.3736, 0.8764, 0.3185], ["Ge", 0.6264, 0.1236, 0.3185], ["Ge", 0.8736, 0.3764, 0.3185], ["Ge", 0.6264, 0.6236, 0.3185], ["Ge", 0.8736, 0.8764, 0.3185], ["Ge", 0.0014, 0.9986, 0.272], ["Ge", 0.2486, 0.2514, 0.272], ["Ge", 0.0014, 0.4986, 0.272], ["Ge", 0.2486, 0.7514, 0.272], ["Ge", 0.5014, 0.9986, 0.272], ["Ge", 0.7486, 0.2514, 0.272], ["Ge", 0.5014, 0.4986, 0.272], ["Ge", 0.7486, 0.7514, 0.272], ["Ge", 0.3736, 0.1236, 0.2265], ["Ge", 0.3736, 0.6236, 0.2265], ["Ge", 0.8736, 0.1236, 0.2265], ["Ge", 0.8736, 0.6236, 0.2265], ["Si", 0.1264, 0.3764, 0.2265], ["Si", 0.1264, 0.8764, 0.2265], ["Si", 0.6264, 0.3764, 0.2265], ["Si", 0.6264, 0.8764, 0.2265], ["Si", 0.2486, 0.9986, 0.182], ["Si", 0.2486, 0.4986, 0.182], ["Si", 0.7486, 0.9986, 0.182], ["Si", 0.7486, 0.4986, 0.182], ["Ge", 0.0014, 0.2514, 0.182], ["Ge", 0.0014, 0.7514, 0.182], ["Ge", 0.5014, 0.2514, 0.182], ["Ge", 0.5014, 0.7514, 0.182], ["Ge", 0.1264, 0.1236, 0.1365], ["Ge", 0.3736, 0.3764, 0.1365], ["Ge", 0.1264, 0.6236, 0.1365], ["Ge", 0.3736, 0.8764, 0.1365], ["Ge", 0.6264, 0.1236, 0.1365], ["Ge", 0.8736, 0.3764, 0.1365], ["Ge", 0.6264, 0.6236, 0.1365], ["Ge", 0.8736, 0.8764, 0.1365], ["Ge", 0.9967, 0.0043, 0.0872], ["Ge", 0.2508, 0.2493, 0.0879], ["Ge", 0.0026, 0.5012, 0.0902], ["Ge", 0.2418, 0.7532, 0.0923], ["Ge", 0.5005, 0.9992, 0.0929], ["Ge", 0.7467, 0.2487, 0.0847], ["Ge", 0.5024, 0.5005, 0.089], ["Ge", 0.7463, 0.7511, 0.0891], ["Ge", 0.3815, 0.1158, 0.0445], ["Ge", 0.3613, 0.6235, 0.0482], ["Ge", 0.8693, 0.1163, 0.0338], ["Ge", 0.8741, 0.6248, 0.0445], ["Si", 0.1309, 0.3847, 0.0434], ["Si", 0.121, 0.8725, 0.045], ["Si", 0.625, 0.3852, 0.0391], ["Si", 0.6164, 0.8793, 0.0466], ["Si", 0.2578, 0.9801, 0.0043], ["Si", 0.2325, 0.5267, 0.9982], ["Si", 0.7315, 0.9757, 0.9941], ["Si", 0.769, 0.4972, 0.9971], ["Ge", 0.9797, 0.2939, 0.9968], ["Ge", 0.0158, 0.7307, 0.9967], ["Ge", 0.4869, 0.2604, 0.9958], ["Ge", 0.4535, 0.7804, 0.0062], ["Hf", 0.0153, 0.5203, 0.5579], ["Hf", 0.0656, 0.5354, 0.6682], ["Hf", 0.3029, 0.1345, 0.8393], ["O", 0.654, 0.8572, 0.6578], ["O", 0.6191, 0.3384, 0.7215], ["O", 0.1693, 0.6793, 0.6774], ["O", 0.9034, 0.6288, 0.6641], ["O", 0.8826, 0.6283, 0.8196], ["O", 0.8371, 0.5284, 0.5639], ["O", 0.5495, 0.9018, 0.915], ["O", 0.9538, 0.1927, 0.724], ["O", 0.7971, 0.3312, 0.6609], ["O", 0.0152, 0.8502, 0.6738], ["Hf", 0.2395, 0.2053, 0.9425], ["Hf", 0.3326, 0.3707, 0.7013], ["Hf", 0.6611, 0.7428, 0.9314], ["Hf", 0.0509, 0.3517, 0.88], ["O", 0.6157, 0.2167, 0.6097], ["O", 0.9439, 0.191, 0.5967], ["O", 0.3058, 0.5108, 0.9528], ["Mg", 0.0698, 0.961, 0.818], ["O", 0.0172, 0.3723, 0.8129], ["Hf", 0.0032, 0.5353, 0.7813], ["O", 0.472, 0.9308, 0.7249], ["Hf", 0.8437, 0.781, 0.7762], ["O", 0.0253, 0.5252, 0.8878], ["O", 0.2952, 0.8329, 0.6044], ["O", 0.9347, 0.8387, 0.5959], ["Hf", 0.7837, 0.1643, 0.6308], ["O", 0.3457, 0.0524, 0.7811], ["O", 0.7638, 0.8559, 0.9671], ["O", 0.0557, 0.9431, 0.7522], ["O", 0.5273, 0.7204, 0.5731], ["O", 0.2706, 0.8055, 0.7731], ["Hf", 0.2436, 0.7156, 0.8298], ["Hf", 0.6056, 0.1262, 0.5453], ["Mg", 0.5383, 0.2205, 0.6746], ["O", 0.1189, 0.9667, 0.5907], ["O", 0.7028, 0.2355, 0.5098], ["O", 0.3662, 0.3761, 0.4729], ["O", 0.4287, 0.4903, 0.7355], ["Hf", 0.7874, 0.2872, 0.7292], ["O", 0.9828, 0.7522, 0.9414], ["O", 0.3384, 0.5512, 0.8496], ["O", 0.186, 0.3924, 0.6603], ["O", 0.1289, 0.1308, 0.6481], ["Hf", 0.038, 0.04, 0.6941], ["O", 0.7977, 0.4482, 0.7557], ["O", 0.1218, 0.3755, 0.5573], ["O", 0.5654, 0.6273, 0.8853], ["O", 0.0797, 0.7758, 0.8463], ["Hf", 0.2884, 0.0351, 0.6085], ["Hf", 0.7767, 0.2744, 0.8467], ["O", 0.8028, 0.8573, 0.7191], ["O", 0.4184, 0.9965, 0.5639], ["O", 0.9899, 0.7038, 0.7496], ["O", 0.6868, 0.1318, 0.867], ["O", 0.8801, 0.9153, 0.8157], ["O", 0.1774, 0.1428, 0.7256], ["O", 0.0708, 0.2897, 0.947], ["O", 0.4918, 0.6997, 0.9579], ["O", 0.3501, 0.8878, 0.9775], ["Hf", 0.1185, 0.8009, 0.621], ["O", 0.7754, 0.7173, 0.8821], ["O", 0.5577, 0.494, 0.8039], ["O", 0.1664, 0.5864, 0.7946], ["O", 0.885, 0.3736, 0.4756], ["O", 0.6865, 0.1202, 0.6916], ["O", 0.714, 0.7197, 0.5], ["Hf", 0.5627, 0.0915, 0.9109], ["Hf", 0.8384, 0.8057, 0.6507], ["O", 0.7174, 0.5904, 0.962], ["O", 0.4675, 0.0252, 0.849], ["O", 0.2078, 0.2104, 0.4902], ["Hf", 0.5044, 0.3728, 0.5914], ["O", 0.6546, 0.579, 0.6796], ["O", 0.4069, 0.8674, 0.4782], ["O", 0.233, 0.963, 0.857], ["O", 0.6896, 0.6756, 0.7774], ["O", 0.4166, 0.7992, 0.8384], ["O", 0.5854, 0.0197, 0.4957], ["Hf", 0.1394, 0.7994, 0.7278], ["O", 0.7802, 0.1975, 0.7886], ["O", 0.8826, 0.021, 0.6519], ["O", 0.2103, 0.2651, 0.8811], ["O", 0.6645, 0.07, 0.9639], ["O", 0.2432, 0.3612, 0.7619], ["O", 0.2477, 0.1999, 0.5846], ["O", 0.7439, 0.6893, 0.6089], ["Hf", 0.0978, 0.279, 0.6146], ["O", 0.1289, 0.1438, 0.8123], ["O", 0.2146, 0.9333, 0.6855], ["Hf", 0.9468, 0.0106, 0.5737], ["O", 0.4647, 0.2439, 0.5452], ["O", 0.2886, 0.7387, 0.9005], ["Hf", 0.688, 0.5904, 0.8384], ["Hf", 0.3967, 0.6042, 0.9096], ["O", 0.5646, 0.5123, 0.5092], ["Hf", 0.2902, 0.3125, 0.5359], ["O", 0.2609, 0.7419, 0.5169], ["Hf", 0.3324, 0.0555, 0.7139], ["Hf", 0.7925, 0.5103, 0.632], ["O", 0.5332, 0.2476, 0.941], ["Hf", 0.9604, 0.6877, 0.8826], ["O", 0.6387, 0.9439, 0.7807], ["Hf", 0.6233, 0.5106, 0.7386], ["O", 0.8911, 0.8528, 0.4663], ["O", 0.9781, 0.4344, 0.6221], ["O", 0.6329, 0.4898, 0.5976], ["O", 0.4042, 0.0783, 0.6536], ["O", 0.7586, 0.0556, 0.5761], ["Hf", 0.3838, 0.4368, 0.801], ["O", 0.0902, 0.6366, 0.5975], ["O", 0.4459, 0.3603, 0.6508], ["O", 0.1789, 0.0575, 0.9703], ["O", 0.7464, 0.4391, 0.8601], ["O", 0.406, 0.2208, 0.7181], ["O", 0.9178, 0.2413, 0.8788], ["Mg", 0.7503, 0.0315, 0.816], ["Hf", 0.6482, 0.9529, 0.7115], ["Hf", 0.6703, 0.6185, 0.5482], ["O", 0.3644, 0.0934, 0.9128], ["O", 0.0402, 0.5559, 0.496], ["O", 0.031, 0.4544, 0.7245], ["Hf", 0.3699, 0.9031, 0.894], ["O", 0.3625, 0.4475, 0.568], ["O", 0.1261, 0.6183, 0.9885], ["Hf", 0.0949, 0.2555, 0.7644], ["O", 0.3322, 0.2982, 0.9828], ["O", 0.9852, 0.0272, 0.5126], ["Mg", 0.5886, 0.7048, 0.6364], ["Hf", 0.4597, 0.9206, 0.7936], ["O", 0.403, 0.2819, 0.8269], ["O", 0.8659, 0.3986, 0.9789], ["Hf", 0.3948, 0.8222, 0.5512]]}, "definitions": "The barrier for holes is the channel's valence edge less the insulator's, and that for electrons is the insulator's conduction edge less the channel's. By our own rule, the glass's valence edge passes over one filled level for every 20 anions, which in oxides usually puts it 0.2 to 0.7 eV under the highest, and with nitrogen can put it further. Its conduction edge passes over up to as many empty levels that are spread over fewer than ten atoms.", "run_times": ["r²SCAN and HSE06 on the channel's crystal in our DFT code (8 atoms): 227 s on 16 vCPUs (AMD EPYC).", "melt, quench and vibrations of the glass with PET-MAD, 6 runs (104 atoms): 1,799 to 2,653 s each on 4 vCPUs (AMD EPYC).", "r²SCAN relaxation of the glass in our DFT code, 6 runs (104 atoms): 200 to 712 s each on 16 vCPUs (AMD EPYC).", "levels of the glass in our DFT code, once with HSE06 and twice with dielectric-dependent PBE0, 6 runs (104 atoms): 451 to 629 s each on 16 vCPUs (AMD EPYC).", "melt and quench of the insulator on the channel with PET-MAD, 10 runs (223 atoms): 911 to 1,420 s each on 16 vCPUs (AMD EPYC, Intel Xeon).", "r²SCAN relaxation of the stack in our DFT code, 10 runs (223 atoms): 281 to 754 s each on 16 vCPUs (Intel Xeon)."]}